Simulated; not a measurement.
{"formula": "TiV2Cr2", "space_group": "Cmcm", "property": "Bader charges", "method": {"name": "r²SCAN, with Bader's analysis of the density", "program": "our DFT code", "known_error": "In our tests on over 100 crystals, our DFT code's and VASP's mean charges of an element differed by 0.01 e in the median, and by about 0.3 e at most, in perchlorates, where our DFT code's match a calculation with all the electrons."}, "notes": ["Sites are numbered by element in the order of the structure's list, and are given only where an element's atoms differ by 0.05 e or more.", "A Bader charge is not an oxidation state: in a salt it's usually smaller, and in an alloy it also counts how the atoms share the space.", "Our own script averages the atoms' charges, and gives any maximum of the density on a bond between two like atoms of a non-metal or metalloid to those atoms.", "Electrons between the atoms, as in an electride, count as an atom's unless the density has a maximum there.", "The remaining notes are on the crystal's structure and ground state.", "r²SCAN puts the magnetic metals Cr, Fe and Co too low in energy beside many of their compounds, so one that has been made can seem unstable, most of all where that element is among its competing phases.", "r²SCAN can give a metal moments that are too large, or that the real one lacks, and can choose the wrong order."], "values": {"mean_charges_e": {"Ti": 0.98, "V": 0.17, "Cr": -0.66}, "charges_of_unlike_sites_e": {"V1": -0.03, "V2": 0.37, "Cr1": -0.82, "Cr2": -0.5}, "mean_basin_volumes_Å3": {"Ti": 11.0, "V": 13.3, "Cr": 15.6}}, "structure": {"cell": {"a": 3.02, "b": 21.211, "c": 4.299}, "sites": [["Ti", "4c", 0, 0.1491, 0.25], ["V", "4c", 0, 0.7577, 0.25], ["V", "4c", 0, 0.9493, 0.25], ["Cr", "4c", 0, 0.352, 0.25], ["Cr", "4c", 0, 0.5463, 0.25]], "relaxed_in": "r²SCAN", "starting_structure": "a calculated one from the Alexandria database"}, "ground_state": {"method": "r²SCAN", "program": "our DFT code", "energy_above_hull_meV_per_atom": 65, "magnetic_order": "antiferromagnetic"}, "run_times": {"this_property": ["Our DFT code, r²SCAN single point with Bader charges (20 atoms, 360 k-points, spin-polarised): 1.9 min on 16 vCPUs (AMD EPYC)."]}}